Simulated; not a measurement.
{"fragment": "Zn(C2H5)(acac)", "formula": "ZnC7H12O2", "abbreviations": {"acac": "acetylacetonate, C5H7O2"}, "face": "Rh(111)", "about": "Part of a network of reactions for the thermal atomic layer deposition of Rh on itself. The slab was cut from the crystal at rev-vdW-DF2's lattice (a = 3.811 Å), and is 6.6 Å thick, with its lowest 50% of atoms held. In rev-vdW-DF2's tests of this slab with Cl, CO and an adatom, a finer k-mesh than the energies' moved an energy of adsorption by up to 0.01 eV (0.6%), a wider cell (where the site was the same) by 0.04 eV (2.1%), and more held layers by 0.06 eV (3.0%), where the percentages are of those energies' mean size. The clean slab has no moment in rev-vdW-DF2, but r²SCAN+rVV10 has a magnetic state that is 3 meV an atom lower, which isn't used.", "method": "Plane-wave PAW DFT. rev-vdW-DF2 made the structures and vibrations, from starts that learned potentials proposed, and r²SCAN+rVV10, optB88-vdW and RPBE are single points on those structures. optB88-vdW is close kin to rev-vdW-DF2, so their agreement shows little, and RPBE has no dispersion, so it binds large fragments too weakly. A star marks what is adsorbed. Each fragment is alone in its cell on a clean face, where a film that grows is crowded and rough. Energies are electronic, with no zero-point energy unless they say so. The slab is Rh100, with its lowest 50 atoms held, in a cell of 1.57 nm² by 25 Å, with a dipole correction. Its k-mesh is 2×2 shifted for structures and 3×3 for energies, which are extrapolated from a Gaussian smearing of 0.2 eV. Each energy had a search for lower electronic states. rev-vdW-DF2's also tested for a magnet, and the other methods have spin only where it found one. Free molecules and solids were relaxed in rev-vdW-DF2 too, in cells and meshes of their own, and each method has one cutoff for them and the slab. Atoms count as bonded within 1.22 times the sum of their covalent radii plus 0.1 Å, and hollows of different stacking aren't told apart. Wavenumbers are with the slab held still, so by the reduced mass the stretch of a bond to one of its atoms is too low, by up to about half where that atom is much the lighter.", "search": "The learned potential PET-MAD relaxed 112 starts, which were made by docking it at random sites. It then tried 96 changes to the lowest. Another learned potential relaxed 144 more starts. DFT relaxed 4 of the proposed structures.", "known_errors": ["Against 9 binding energies of H, O and small molecules on Ru, Rh and Ir, derived from measurements, the mean absolute error was 0.33 eV (29% of the mean size) in rev-vdW-DF2, 0.49 (43%) in r²SCAN+rVV10, 0.33 (29%) in optB88-vdW and 0.29 (25%) in RPBE. In rev-vdW-DF2, all of them were too strong. RPBE's error is mostly that of NH₃ and two alkanes, which it binds too weakly or not at all. In rev-vdW-DF2, 7 differences between them of over 0.2 eV (0.61 on average) were 25% off, and 100% had the right sign. So rev-vdW-DF2 missed our pass mark (0.2 eV and 25%, with differences under 50% off and 85% right in sign). Trends between faces are barely tested. No measured case had a halogen, a precursor or a large ligand, or was on Mo or a compound.", "In all 26 whole reactions that were checked against tabulated enthalpies (of metal halides, carbonyls and RuO₄), all four methods put the way from the gaseous precursor to the film too far uphill, by a mean 1.6 to 1.9 eV a molecule (47% to 57% of the mean size). Their spread doesn't show this error, and how it's shared among the steps is unknown.", "A random 75 early fragments were searched again, about three times as hard and from another seed. In rev-vdW-DF2 that found a state over 0.1 eV lower (3% of a mean formation energy) in 6 of them, by at most 0.8 eV. The larger ones among them had had about 50 to 65 starts on PET-MAD, where later ones have 112."], "first_starts_that_became_something_else_on_PET-MAD": {"Zn(acac)* + C2H5*": 23, "Zn(C2H5)* + acac*": 1}, "adsorption_energy_eV": {"reaction": "Zn(C2H5)(acac)(g) → Zn(C2H5)(acac)*", "rev-vdW-DF2": -2.36, "r²SCAN+rVV10": -3.03, "optB88-vdW": -2.37, "RPBE": 0.16, "range": "3.19 eV, 161% of their mean size (0.67 eV without RPBE)", "signs": "differ, but only by RPBE's"}, "formation_energy_eV": {"reaction": "Zn(solid) + 7 CH4(g) + 2 H2O(g) → Zn(C2H5)(acac)* + 10 H2(g)", "rev-vdW-DF2": 4.61, "r²SCAN+rVV10": 4.85, "optB88-vdW": 4.41, "RPBE": 7.95, "range": "3.54 eV, 65% of their mean size (0.44 eV without RPBE)", "signs": "agree"}, "desorption": {"about": "Whole, by detailed balance with an ideal gas, assuming that every collision sticks with no barrier, on 15 sites a nm². It may react sooner. The adsorbate's atoms vibrate harmonically on a rigid slab, with imaginary modes and those under 50 cm⁻¹ raised to that, which understates the entropy of what is loosely bound.", "°C": [200, 300, 400], "rev-vdW-DF2_zero_point_change_on_adsorbing_eV": -0.07, "free_energy_of_adsorption_at_10_Pa_eV": {"rev-vdW-DF2": [-0.84, -0.52, -0.19], "r²SCAN+rVV10": [-1.51, -1.18, -0.86], "optB88-vdW": [-0.85, -0.53, -0.2]}, "log10_rate_constant_per_s": {"rev-vdW-DF2": [-5.2, -0.8, 2.2], "r²SCAN+rVV10": [-12.3, -6.7, -2.7], "optB88-vdW": [-5.3, -0.9, 2.2], "range": [7.1, 5.9, 4.9]}, "unbound_at_this_structure_or_too_weakly_bound_for_a_rate_in": ["RPBE"]}, "in_rev-vdW-DF2": {"bonded": "Zn to 3 Rh; C to 1 Rh (×3); O to 1 Rh", "bonds_to_the_slab_Å": {"Zn1–Rh(s)": [2.52, 2.55, 2.59], "C2–Rh(s)": [2.18], "C13–Rh(s)": [2.18], "O14–Rh(s)": [2.13], "C15–Rh(s)": [2.19]}, "own_bonds_Å": {"Zn1–C2": 2.33, "C2–C5": 1.52, "C9–C13": 1.52, "Zn1–O14": 2.14, "C13–O14": 1.37, "C13–C15": 1.49, "C15–C17": 1.45, "C17–C18": 1.5, "Zn1–O22": 1.95, "C17–O22": 1.28}, "bader_charge_e": -0.06, "bader_charges_e": {"Zn1": 0.92, "C2": -0.2, "C5": 0.03, "C9": 0.02, "C13": 0.5, "O14": -1.03, "C15": -0.12, "C17": 0.78, "C18": 0.01, "O22": -1.14}, "work_function_eV": {"clean": 5.42, "with_it": 4.61}, "d_band_centre_of_the_bonded_atoms_when_clean_eV": -1.77, "largest_move_of_a_slab_atom_Å": 0.27, "wavenumbers_cm-1": "62 69 72 81 87 99 125 149 158 163 168 180 213 231 235 237 266 284 330 379 386 435 503 533 568 593 639 807 846 855 908 937 950 980 982 994 997 1085 1143 1159 1180 1188 1336 1337 1345 1352 1388 1396 1403 1407 1415 1416 1417 1445 2696 2839 2867 2893 2920 2931 2961 2983 2985 2998 3022 3029", "poses_and_their_eV_above_it_on_the_structures_mesh": [["Zn to 3 Rh; C to 1 Rh (×2)", 0.0], ["Zn to 3 Rh; C to 1 Rh (×3); O to 1 Rh", 0.0], ["Zn to 3 Rh; C to 1 Rh (×3); O to 1 Rh (×2)", 0.0], ["Zn to 3 Rh; C to 1 Rh (×3); O to 1 Rh", 0.02]], "structure_Å": "Zn1 0.00 0.00 2.04; C2 0.27 2.29 2.39; H3 0.69 1.56 3.13; H4 1.13 2.99 2.30; C5 -0.95 2.97 3.00; H6 -1.24 3.87 2.41; H7 -1.84 2.32 3.03; H8 -0.74 3.32 4.02; C9 3.19 -2.66 3.07; H10 2.88 -2.39 4.10; H11 3.38 -3.74 3.03; H12 4.13 -2.13 2.85; C13 2.09 -2.25 2.11; O14 1.94 -0.89 2.05; C15 0.83 -3.05 2.17; H16 1.03 -4.12 2.34; C17 -0.36 -2.62 2.88; C18 -1.30 -3.68 3.40; H19 -1.16 -3.76 4.49; H20 -1.11 -4.66 2.94; H21 -2.34 -3.38 3.22; O22 -0.65 -1.42 3.20; Rh(s) 0.07 1.83 0.26; Rh(s) 1.49 -0.54 0.00; Rh(s) -1.33 -0.56 -0.03; Rh(s) 2.76 -2.86 0.13; Rh(s) 0.05 -2.92 0.13"}, "run_times": ["a search for a fragment's poses with the learned potential PET-MAD (122 atoms): 1,194 s on 16 vCPUs (Intel Xeon).", "relaxations with a learned potential, and not DFT (122 atoms): 35 s on one shared H100.", "rev-vdW-DF2 relaxation of a slab, 5 runs (100 to 122 atoms): 59 to 493 s each on 16 vCPUs (AMD EPYC).", "rev-vdW-DF2 single point on a slab, with a search for lower electronic states, 3 runs (100 to 122 atoms): 37 to 1,098 s each on 16 vCPUs (AMD EPYC).", "r²SCAN+rVV10 single point on a slab, with a search for lower electronic states, 2 runs (100 to 122 atoms): 352 to 451 s each on 16 vCPUs (AMD EPYC).", "optB88-vdW single point on a slab, with a search for lower electronic states, 2 runs (100 to 122 atoms): 75 to 137 s each on 16 vCPUs (AMD EPYC).", "RPBE single point on a slab, with a search for lower electronic states, 2 runs (100 to 122 atoms): 57 to 114 s each on 16 vCPUs (AMD EPYC).", "a run of the DFT code that needed more memory (122 atoms): 1,479 s on 16 vCPUs (Intel Xeon).", "rev-vdW-DF2 single point on a slab, with a search for lower electronic states (122 atoms): 408 s on 32 vCPUs (AMD EPYC).", "rev-vdW-DF2 force constants of an adsorbate by finite differences in the DFT code, 4 runs (122 atoms): 905 to 2,511 s each on 16 vCPUs (AMD EPYC)."]}